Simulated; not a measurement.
{"formula": "GdNpPO", "space_group": "Pmc2_1", "property": "altermagnetism and spin splitting", "method": {"name": "r²SCAN", "program": "dft", "known_error": "Its classing of a given order agreed with a second analysis for all 137 antiferromagnets in our tests, so it is as sure as the calculated order and structure."}, "notes": ["The values leave out spin–orbit coupling.", "The remaining notes are on the crystal's structure and ground state.", "A partly filled 5f shell has several states in r²SCAN, and a calculation can end in one that is up to 0.1 eV per atom above the lowest, with another gap and another ranking of the magnetic orders.", "The moments on neptunium are the spins alone, without the orbital moment, which opposes the spin and is usually as large or larger. The real moments on neptunium, and their order, may be quite different, or they may vanish.", "r²SCAN puts the filled 5f levels of neptunium too high and the empty ones too low, so the real gap may be much wider than r²SCAN's.", "The ground state's two gaps alone don't show whether spin–orbit coupling has inverted the bands.", "r²SCAN can choose the wrong magnetic order, or give one to a crystal that really has none."], "caution": "The crystal's structure or ground state is in some doubt; see the notes after the results.", "values": {"is_altermagnet": false, "largest_spin_moment_within_a_sphere_μB": 6.89, "best_other_order_less_best_altermagnet_meV_per_magnetic_atom": -40}, "structure": {"cell": {"a": 4.194, "b": 7.749, "c": 5.779}, "sites": [["Gd", "2a", 0, 0.1221, 0], ["Np", "2b", 0.5, 0.298, 0.4539], ["P", "2b", 0.5, 0.3438, 0.9529], ["O", "2a", 0, 0.1691, 0.3929]], "relaxed_in": "r²SCAN", "starting_structure": "a calculated one from the Open Quantum Materials Database"}, "ground_state": {"method": "r²SCAN", "program": "dft", "energy_above_hull_meV_per_atom": 277, "magnetic_order": "antiferromagnetic"}, "notes_on_the_results": {"notes": ["In the calculated order, Np spins are opposed in all of the Np–Np pairs at 4.19 Å and in none at 4.26 Å. In the calculated order, Gd spins are parallel out to 3.45 Å, and opposed in all of the Gd–Gd pairs at 4.19 Å and in all at 5.43 Å. The real crystal's pattern can be another.", "It isn't an altermagnet, since a translation takes one spin's atoms to the other's, which makes the two spins' bands the same at every k-point. Of the orders that were searched, the best altermagnet lies 40 meV per Gd or Np atom higher. That compares the best order of each sort on the structure and k-points of the search's rougher runs, and so leaves out what each gains by relaxing.", "The remaining notes are on the crystal's structure and ground state.", "In its magnetic order, a distortion shifts atoms by up to 0.02 Å, which is averaged out in the structure that is given."]}}